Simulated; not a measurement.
{"material": "amorphous Hf₄₆Al₂₅Zr₁₇Si₁₂ oxide", "nominal_atomic_percent": {"Al": 8.7, "Hf": 16.0, "O": 65.22, "Si": 4.17, "Zr": 5.91}, "how_its_cells_were_made": "The learned potential PET-MAD-S 1.6 cooled 6 melts of about 100 atoms (starting temperature 4000 to 4500 K) at 89 to 98 K/ps, with its pressure corrected to DFT's, to 45% of their starting temperature, and then to 300 K in a few ps. VASP, in r²SCAN+rVV10 without spin, then relaxed each glass's atoms and volume at 0 K. Springs kept the hot anions from pairing. So fast a quench leaves more disorder than a real glass has, and the composition may really crystallise or unmix.", "cell": "Number 3 of 6. One cell's values scatter about the glass's.", "atoms_in_the_cell": {"Al": 8, "Hf": 16, "O": 64, "Si": 4, "Zr": 6}, "structure": {"method": "A learned potential's quench, last relaxed in r²SCAN+rVV10 by our DFT code.", "cubic_cell_side_angstrom": 10.408, "positions_angstrom": {"Al": [[8.67, 1.71, 1.88], [8.51, 7.1, 9.9], [5.32, 1.78, 6.41], [3.38, 8.86, 0.43], [8.12, 4.93, 1.22], [9.67, 9.88, 9.0], [7.18, 5.02, 8.49], [4.35, 3.77, 8.3]], "Hf": [[8.2, 3.72, 5.09], [6.65, 9.23, 1.42], [8.92, 0.61, 6.33], [1.47, 4.96, 6.37], [1.44, 8.9, 6.33], [0.02, 5.45, 3.37], [3.21, 7.13, 8.29], [0.62, 7.57, 0.98], [4.86, 3.59, 3.11], [6.29, 9.59, 8.54], [5.13, 5.28, 6.01], [5.91, 8.51, 5.62], [6.65, 0.99, 4.0], [6.66, 6.39, 3.18], [0.89, 1.81, 4.26], [8.65, 6.82, 6.48]], "O": [[10.39, 7.44, 3.04], [1.94, 2.97, 5.8], [2.45, 0.26, 0.75], [4.64, 9.83, 1.42], [9.45, 6.18, 0.78], [8.05, 2.44, 3.44], [2.39, 0.88, 3.36], [8.44, 5.17, 3.04], [5.45, 9.67, 3.89], [1.49, 6.89, 7.14], [3.8, 4.71, 4.55], [5.55, 10.31, 6.72], [9.8, 8.3, 9.79], [2.05, 8.0, 10.04], [2.72, 8.45, 4.66], [3.21, 5.71, 9.96], [2.84, 8.98, 7.66], [1.99, 0.51, 5.92], [8.64, 6.19, 8.38], [7.45, 7.24, 4.88], [6.32, 4.74, 1.79], [7.15, 8.14, 7.23], [1.56, 5.98, 4.6], [7.84, 7.98, 2.47], [1.49, 5.78, 1.89], [10.35, 9.93, 7.38], [9.33, 2.43, 8.76], [7.31, 5.08, 6.62], [7.18, 1.91, 5.89], [0.09, 0.51, 10.07], [7.87, 1.14, 0.32], [9.93, 8.08, 5.57], [7.93, 0.07, 2.54], [8.68, 3.32, 0.82], [5.41, 3.5, 6.9], [9.66, 5.21, 5.42], [0.56, 3.58, 3.45], [7.22, 5.82, 10.27], [7.03, 3.36, 9.13], [5.03, 6.97, 4.28], [3.81, 1.9, 7.44], [3.31, 2.89, 1.96], [5.64, 7.42, 1.68], [3.29, 4.94, 7.31], [4.02, 5.33, 2.03], [0.44, 4.35, 7.91], [0.97, 3.38, 10.28], [8.08, 0.07, 8.24], [5.66, 1.83, 2.17], [1.39, 1.9, 8.16], [5.38, 0.54, 9.64], [5.39, 5.33, 8.64], [9.67, 2.4, 5.73], [0.06, 1.46, 2.09], [0.34, 9.42, 1.82], [6.32, 4.55, 4.39], [7.29, 8.55, 10.09], [4.71, 7.2, 6.76], [4.62, 8.04, 9.69], [2.87, 8.12, 2.06], [3.98, 3.18, 9.92], [4.97, 2.0, 4.62], [7.72, 9.89, 5.11], [10.14, 0.14, 4.6]], "Si": [[0.43, 3.02, 8.81], [8.14, 2.48, 9.87], [2.32, 1.76, 6.86], [0.8, 0.39, 1.07]], "Zr": [[3.1, 6.53, 3.48], [3.46, 9.72, 3.3], [2.46, 4.29, 0.78], [4.31, 1.46, 0.67], [9.26, 8.93, 3.71], [5.15, 6.02, 0.3]]}}, "density": {"method": "The volume that VASP's r²SCAN+rVV10 gave after the learned potential's quench.", "known_error": "It was 4% from the measured density (root mean square) in 45 oxide glasses and dense films.", "g_per_cm3": 7.0}, "thermal_conductivity": {"method": "Calculated by the harmonic theory of Allen and Feldman, in r²SCAN+rVV10 without spin, by our plane-wave PAW DFT code. That relaxed the cell's atoms again at its volume, to 0.003 eV/Å, and found its force constants by perturbation theory, at 500 eV and Γ. They were interpolated to 4×4×4 wavevectors, with the long-ranged forces of the Born charges. A mode's diffusivity sums its couplings to the others by the heat flux, and we gave that sum's delta function a Gaussian's standard deviation of 1.3 meV, which is four spacings of the lower half of the modes. The modes have Bose–Einstein statistics, and the structure is frozen at every temperature. Anharmonicity, the long free paths of sound waves, any electrons' heat and a film's interfaces are left out.", "known_error": "It usually reads low, and it failed its check on films. For about 55 bulk oxide glasses at room temperature, it gave a median 0.8 of the measured value, and 0.65 to 1.1 for eight in ten. About a quarter of those were measured as diffusivities, which we multiplied by our own heat capacities. For 19 oxide and nitride films the median was 0.8 too, but that range was 0.5 to 1.6, and it predicted the changes between one laboratory's films no better than assuming none. In–Zn and In–Ga–Zn oxides read 0.45 to 0.75, and no oxide of Hf or Zr could be checked. Other temperatures are nearly unchecked, and the cold values can be much lower still, as Si₃N₄'s was at 100 K.", "at_300_k_w_per_m_k": 0.904, "along_x_y_and_z_at_300_k_w_per_m_k": [0.874, 0.927, 0.912], "by_temperature_w_per_m_k": {"100 K": 0.388, "150 K": 0.573, "200 K": 0.719, "250 K": 0.826, "300 K": 0.904, "400 K": 1.0, "500 K": 1.06, "600 K": 1.09}}, "dielectric_response": {"method": "Perturbation theory in r²SCAN+rVV10 by our DFT code, on a shifted 2×2×2 mesh, with the ions' part from the harmonic modes at Γ. One soft mode can dominate that part in a cell.", "known_error": "These weren't themselves checked against measurements. In 356 oxide cells both constants were a median 2% above those of a method in VASP, whose static constant erred by about 25% against measured oxides. That one was 1.6 to 1.8 times too high for five of nine films with much La or Zr, and only 0.4 to 0.6 of the four highest measured constants, those of Nb₂O₅, SrTa₂O₆, LaLuO₃ and a bismuth borate.", "electronic_dielectric_constant": 4.02, "static_dielectric_constant": 17.8, "mean_born_charges_e": {"Al": 3.03, "Hf": 4.95, "O": -2.3, "Si": 3.53, "Zr": 4.94}}, "run_times": ["r²SCAN+rVV10 relaxation, perturbation theory with a field and Allen–Feldman sums in our DFT code (98 atoms): 524 s on 16 vCPUs (AMD EPYC)."]}